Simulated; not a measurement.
{"formula": "CsRb2YI6", "space_group": "R3", "property": "Bader charges", "method": {"name": "r²SCAN+rVV10, with Bader's analysis of the density", "program": "our DFT code", "known_error": "In our tests on over 100 crystals, our DFT code's and VASP's mean charges of an element differed by 0.01 e in the median, and by about 0.3 e at most, in perchlorates, where our DFT code's match a calculation with all the electrons."}, "notes": ["A Bader charge is not an oxidation state: in a salt it's usually smaller, and in an alloy it also counts how the atoms share the space.", "Our own script averages the atoms' charges, and gives any maximum of the density on a bond between two like atoms of a non-metal or metalloid to those atoms.", "The values leave out spin–orbit coupling.", "The remaining notes are on the crystal's structure and ground state.", "The gap of a halide in r²SCAN+rVV10 is typically 25 to 35% too narrow, by our tests.", "With spin–orbit coupling a gap in r²SCAN+rVV10 is usually too narrow, so it needn't be nearer the real one than the gap without."], "structure": {"cell": {"a": 9.007, "c": 22.011}, "sites": [["Cs", "3a", 0, 0, 0], ["Rb", "3a", 0, 0, 0.206], ["Rb", "3a", 0, 0, 0.7269], ["Y", "3a", 0, 0, 0.5138], ["I", "9b", 0.0001, 0.7326, 0.598], ["I", "9b", 0.0735, 0.3687, 0.1042]], "relaxed_in": "r²SCAN+rVV10", "starting_structure": "a calculated one from the Alexandria database"}, "values": {"mean_charges_e": {"Cs": 0.82, "Rb": 0.84, "Y": 2.0, "I": -0.75}, "mean_basin_volumes_Å3": {"Cs": 40.3, "Rb": 30.7, "Y": 16.0, "I": 58.3}}, "ground_state": {"method": "r²SCAN+rVV10", "program": "our DFT code", "energy_above_hull_meV_per_atom": 63, "magnetic_order": "none"}, "notes_on_the_results": {"notes": ["The basins leave out 9% of the cell, where the density is under 0.001 electrons per bohr³."]}, "run_times": {"this_property": ["Our DFT code, r²SCAN+rVV10 single point with Bader charges (10 atoms, 80 k-points): 76 s on 4 vCPUs (Intel Xeon)."]}}